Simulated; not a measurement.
{"formula": "Cd3O2S", "space_group": "Cc", "property": "point defect", "of": {"defect": "S vacancy"}, "method": {"name": "r²SCAN supercell at one k-point, searched from several starting structures in PBEsol, corrected for its size, and set against HSE06's band edges", "program": "VASP 6.6.1, with our DFT code for the band edges and the permittivity, and pydefect 0.10.1 for the correction", "known_error": "Seven anion vacancies' levels were 0.6 eV from measured ones on average; formation energies were 0.5 eV off for Schottky and Frenkel pairs, nearly all in halides, and a like calculation of neutral oxygen vacancies was 0.8 eV off."}, "notes": ["The remaining notes are on the crystal's structure and ground state.", "The gap of an oxide of Zn, Cd, In or tetravalent Sn in r²SCAN is often half the real one."], "caution": "Some of these results are doubtful; see the notes after them.", "values": {"host_band_gap_eV": 1.14, "stable_charges": [2, 1, 0], "further_charges_may_be_stable": true, "transition_levels": [{"charges": "+2/+1", "above_valence_band_eV": 1.09, "below_conduction_band_eV": 0.05, "kind": "shallow donor"}, {"charges": "+1/0", "above_valence_band_eV": 1.13, "below_conduction_band_eV": 0.01, "kind": "shallow donor"}], "formation_energy_with_fermi_level_at_valence_band_top_eV": {"+2": -1.88, "+1": -0.79, "0": 0.34}, "formation_energy_with_fermi_level_in_mid_gap_eV": -0.74, "growth_for_these_energies": {"favours_the_defect": "most", "chemical_potentials_from_elements_at_0_K_eV": {"S": -1.62}, "in_equilibrium_with": ["the phases into which the crystal would decompose, in its place", "elemental Cd", "solid CdS from the Materials Project"]}, "opposite_growth": {"chemical_potentials_from_elements_at_0_K_eV": {"S": -1.0}, "in_equilibrium_with": ["the phases into which the crystal would decompose, in its place", "solid CdO from the Materials Project", "solid CdS from the Materials Project", "solid Cd₃O₂(SO₄) from OQMD"], "adds_to_formation_energy_eV": 0.61}}, "structure": {"cell": {"a": 6.493, "b": 11.371, "c": 6.449, "beta": 108.76}, "sites": [["Cd", "4a", 0, 0.0804, 0], ["Cd", "4a", 0.0561, 0.2263, 0.5059], ["Cd", "4a", 0.0568, 0.3956, 0.0427], ["O", "4a", 0.4116, 0.2587, 0.6427], ["O", "4a", 0.4101, 0.4185, 0.1387], ["S", "4a", 0.4112, 0.0903, 0.1324]], "relaxed_in": "r²SCAN", "starting_structure": "a calculated one from the Alexandria database"}, "ground_state": {"method": "r²SCAN", "program": "our DFT code", "energy_above_hull_meV_per_atom": 88, "magnetic_order": "none"}, "notes_on_the_results": {"notes": ["Charges from +2 to 0 were calculated, in a supercell of 48 atoms whose images lie 9.9 Å apart. There, at one mean-value k-point, away from Γ, VASP relaxed seven defect structures with PBEsol, and then, with r²SCAN, the best at each charge that the defect held. A relaxation stops, often at its first step in the second functional, once it is predicted to gain under 4 meV more in the first or 8 meV in the second, and that gain is counted. One that runs out of steps may have up to 50 meV left. The size correction (after Kumagai and Oba) uses a static permittivity of 10.9 to 11.1 by axis, from our DFT code's perturbation theory with r²SCAN. That functional gives this crystal a direct gap of only 0.42 eV, so the permittivity is a rough one, from a coarse k-mesh that avoids the points of high symmetry.", "Aligned by the mean electrostatic potential, HSE06's valence-band top lies 0.50 eV below r²SCAN's, and its conduction-band bottom 0.24 eV above r²SCAN's, whose gap is 0.41 eV with the supercell's settings. Unless it is said below, a deep level stays put while those edges move, so its depth changes by that edge's shift.", "The level (+2/+1) is shallow: no deeper state of its electron was found by a search that began in PBEsol, and a hydrogen-like model with a calculated band mass of 0.11 free-electron masses binds it by roughly 0.052 eV. The level (+1/0) is shallow: no deeper state of its electron was found by a search that began in PBEsol, and a hydrogen-like model with a calculated band mass of 0.11 free-electron masses binds it by roughly 0.013 eV.", "At a charge of +2, its 4 nearest Cd (at first 2.51 to 2.55 Å away) move by 0.2 to 0.5 Å outwards.", "At a charge of 0 it or the atoms near it can rearrange, but the best such structure that was found misses being stable by 0.21 eV where it comes nearest: its 4 nearest Cd (at first 2.51 to 2.55 Å away) move by up to 0.1 Å outwards and 0.7 Å inwards.", "These energies put the crystal 88 meV per atom above its competing phases of other formulas, so it is taken as level with them, which narrows the chemical potentials' range or fixes them.", "No run was made at a negative charge, since the search stops where PBEsol shows no level of the defect's own for more electrons, so such a state isn't ruled out.", "With the Fermi level at the valence-band top, Cd on S's site and a distant vacancy of Cd together cost 1.4 eV less, so there this vacancy may turn into such a pair.", "O₂ is taken as no richer than at 1000 K and 1 bar, and all else is at 0 K. With the Fermi level less than 0.94 eV above the valence-band top its energy is below zero, so it would form until it had pushed the Fermi level back. No growth is in equilibrium with so unstable a crystal. Its own atoms' chemical potentials are on average 0.09 eV higher than those that are used, and one element's may be many times that, which would shift the formation energies, but not the levels."]}, "run_times": {"this_property": ["Our DFT code, r²SCAN single point (12 atoms, 36 k-points): 7 s on 4 vCPUs (AMD EPYC 9R45).", "Our DFT code, HSE06 single point (12 atoms, 80 k-points): 84 s on 16 vCPUs (Intel Xeon).", "Our DFT code, r²SCAN single point with band energies (12 atoms, 100 k-points, bands at 4 k-points): 21 s on 4 vCPUs (Intel Xeon 6975P-C).", "Our DFT code, r²SCAN DFPT permittivity and Born charges with their ground state (12 atoms, 36 k-points): 15 min on 4 vCPUs (Intel Xeon Platinum 8488C).", "Our DFT code, r²SCAN DFPT Γ-point phonons with their ground state (12 atoms, 36 k-points): 75 min on 4 vCPUs (Intel Xeon 6975P-C).", "pydefect, finite-size charge corrections, 5 runs: 2 to 3 s each on 4 vCPUs, summing to 12 s.", "Its runs, timed or not, include those on the perfect crystal, and any on an element, but not those behind its hull of competing phases."]}}